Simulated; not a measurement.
{"formula": "Rb2MgBe2Se4", "space_group": "C2/m", "property": "band gap", "method": {"name": "HSE06, without phonons or spin–orbit coupling, but for the values that name the coupling", "program": "dft", "known_error": "In our tests on 150 semiconductors to which it gave 1 to 4 eV, HSE06 missed the measured gap by 0.3 eV on average, and was up to about 1 eV too narrow in ionic ones."}, "values": {"band_gap_eV": 3.53, "gap_type": "direct", "valence_top_at": "Γ", "conduction_bottom_at": "Γ", "least_direct_gap_eV": 3.53, "band_gap_with_spin_orbit_eV": 3.53}, "structure": {"cell": {"a": 15.083, "b": 3.852, "c": 7.878, "beta": 108.5}, "sites": [["Rb", "4i", 0.127, 0, 0.5336], ["Mg", "2a", 0, 0, 0], ["Be", "4i", 0.3252, 0, 0.024], ["Se", "4i", 0.2065, 0, 0.1529], ["Se", "4i", 0.4688, 0, 0.2099]], "relaxed_in": "r²SCAN", "starting_structure": "a calculated one from the Alexandria database"}, "ground_state": {"method": "r²SCAN", "program": "dft", "energy_above_hull_meV_per_atom": 31, "band_gap_eV": 3.2, "magnetic_order": "none"}, "notes_on_the_results": {"notes": ["Spin–orbit coupling doesn't change the gap in r²SCAN on this structure, and so is taken not to change HSE06's."]}, "run_times": {"this_property": ["HSE06 single point with band energies (9 atoms, 30 k-points, bands at 5 k-points): 7 s on 16 vCPUs (AMD EPYC).", "r²SCAN+SOC single point with band energies (9 atoms, 48 k-points, with a search for the band edges over many further k-points): 17 s on 16 vCPUs (Intel Xeon).", "Together these used 6.4 vCPU-minutes.", "Of these, the runs added for a study of the band edges with spin–orbit coupling (methods run: r²SCAN+SOC) used 4.5 vCPU-minutes.", "A calculation may also rest on runs that weren't added for it."]}}